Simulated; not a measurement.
{"material": "amorphous Al₀.₈Si₀.₂O₁.₆ on monolayer WSe₂", "family": "amorphous insulators on monolayer channels", "design": {"channel": "WSe2", "host": "Al", "guest": "Si", "share": 0.2, "nitrogen": 0}, "what": "one periodic stack of amorphous Al₀.₈Si₀.₂O₁.₆ and monolayer WSe₂, with two interfaces", "formula": "Al44W12H8O92Se24Si11", "method": "A stack is periodic, with one perfect trigonal prismatic sheet of 12 formula units between the two faces of a film of the insulator. The film was melted and quenched alone by the learned potential PET-MAD, with every mass set to 25 u, and four hydrogens on each face, which extra anions balance (two H₂O in an oxide). Restraints kept it within 21 Å, the anions apart, and each hydrogen on an anion near its face. That potential, with D3's dispersion, laid the sheet on the film and set the stack's height. Then r²SCAN+rVV10 relaxed its atoms for up to about eight steps at Γ, and r²SCAN at one other k-point lined up the sheet and the film's middle by the potentials at their atoms. The insulator's edges are medians over 6 cells of the glass alone, which PET-MAD quenched and r²SCAN relaxed. They are from PBE0 with 1/ε∞ of exact exchange, in one snapshot of PET-MAD's zero-point and 300 K vibrations. The sheet is cut from the 2H crystal, as r²SCAN+rVV10 relaxes that. Its edges are the free sheet's in HSE06, each moved as spin–orbit coupling moves r²SCAN's. The code is our DFT code, but for the crystal, the spin–orbit shifts and the glass's ε∞, which are VASP's.", "check_against_measurements": {"summary": "This method failed its check, against 20 barriers for holes by photoemission on MoS₂ and WS₂ of one or more layers. A change of insulator was 1.31 eV off (root mean square), where 0.5 was allowed and predicting no change gives 1.28. The values were 1.0 eV off, and the worst, one each of TiO₂ and ZnO, 2.5 eV. Three changes of channel on silica were 0.95 eV off, against 0.57. Six conduction edges by internal photoemission were from 0.4 eV too low to 1.4 eV too high. These figures are from before hydrogen was tethered to the anions in the melt. The channel's gap, which the barrier for electrons subtracts, is unchecked, as are the density, the permittivity and the bonds.", "properties": {}}, "caveats": ["The barriers rest on the dipoles of the film's faces, which the potential and the assumed amount of hydrogen set, and the standard errors leave that out. The potential feels no long-range field, and nothing keeps a film unpolarised. So a stack's barriers are for the film's middle, between faces whose own can differ by 2 eV. An insulator that is grown on a sheet may meet it quite differently, and its screening of the sheet's gap isn't included.", "A stack has a gap if r²SCAN gives it over 0.3 eV at its one k-point. The others are averaged in, and the mean is unsound if they are the majority.", "By our own rule, a cell is partly crystallised if its cations' strongest Bragg peak is over half a perfect crystal's. Glassy ones have 0.15 to 0.4 of it, and some lie between.", "The hybrid's gaps of these glasses can miss those of real films by about 2 eV either way. Silica's is 9.9 eV against a measured 8.9 (Afanas'ev and Stesmans, 2000).", "The quick quench leaves defects in some films, such as molecules of water, or silicon with under four anions."], "this_stack": {"electron_barrier_ev": 0.974, "hole_barrier_ev": 4.797, "r2scan_gap_at_one_k_point_ev": 2.283}, "mean_of_all_stacks": {"electron_barrier_ev": 1.644, "hole_barrier_ev": 4.126, "percent_with_a_gap": 100.0}, "partly_crystallised": false, "strongest_bragg_peak_of_the_cations": 0.224, "closest_pair_across_without_hydrogen": {"atoms": "Se–O", "angstrom": 3.12}, "hydrogens_on_no_anion": 0, "oxygens_with_two_or_more_hydrogens": 1, "silicons_with_under_four_anions": 0, "quench_ps": 13.8, "structure_from_learned_potential": {"lattice_angstrom": [[11.424, 0.0, 0.0], [-5.712, 9.894, 0.0], [0.0, 0.0, 26.67]], "sites_fractional": [["W", 0.1684, 0.6425, 0.0644], ["Se", 0.8343, 0.3101, 0.0022], ["Se", 0.8373, 0.3119, 0.1275], ["W", 0.3354, 0.9762, 0.0654], ["Se", 0.0021, 0.6439, 0.0022], ["Se", 0.0025, 0.6436, 0.127], ["W", 0.1685, 0.1437, 0.0644], ["Se", 0.8356, 0.811, 0.0023], ["Se", 0.8349, 0.8105, 0.1272], ["W", 0.3354, 0.4767, 0.0635], ["Se", 0.0019, 0.1431, 0.0019], ["Se", 0.0024, 0.1445, 0.1269], ["W", 0.5027, 0.8104, 0.0649], ["Se", 0.1682, 0.4766, 0.0015], ["Se", 0.1688, 0.4747, 0.1253], ["W", 0.5025, 0.3108, 0.0648], ["Se", 0.1699, 0.9769, 0.0026], ["Se", 0.1683, 0.9774, 0.127], ["W", 0.669, 0.6442, 0.0645], ["Se", 0.3361, 0.31, 0.0019], ["Se", 0.3351, 0.3111, 0.1266], ["W", 0.8352, 0.9773, 0.0649], ["Se", 0.5027, 0.6446, 0.0019], ["Se", 0.5009, 0.6423, 0.1265], ["W", 0.6706, 0.1437, 0.0658], ["Se", 0.336, 0.8103, 0.0026], ["Se", 0.3348, 0.8086, 0.1273], ["W", 0.8356, 0.4772, 0.0648], ["Se", 0.5039, 0.1426, 0.0043], ["Se", 0.5023, 0.1441, 0.1276], ["W", 0.0017, 0.8104, 0.0648], ["Se", 0.6685, 0.4769, 0.0023], ["Se", 0.6687, 0.4776, 0.1271], ["W", 0.0012, 0.3097, 0.064], ["Se", 0.6689, 0.9776, 0.0027], ["Se", 0.6687, 0.976, 0.1279], ["O", 0.3758, 0.4228, 0.481], ["O", 0.7557, 0.5073, 0.5975], ["O", 0.128, 0.1832, 0.6519], ["O", 0.77, 0.6339, 0.6769], ["O", 0.1701, 0.1872, 0.4731], ["Al", 0.1515, 0.1031, 0.6019], ["O", 0.9916, 0.6658, 0.6389], ["Al", 0.6257, 0.2264, 0.8007], ["O", 0.5268, 0.5299, 0.623], ["O", 0.7272, 0.3883, 0.8335], ["Si", 0.7385, 0.2298, 0.412], ["Al", 0.2232, 0.3156, 0.6901], ["Al", 0.8754, 0.1724, 0.6312], ["O", 0.4295, 0.415, 0.8456], ["O", 0.3647, 0.9153, 0.3812], ["O", 0.5914, 0.709, 0.7016], ["Al", 0.0223, 0.0235, 0.4772], ["O", 0.8285, 0.0267, 0.599], ["Al", 0.2515, 0.3007, 0.5228], ["O", 0.5107, 0.0242, 0.6479], ["O", 0.9428, 0.0878, 0.7864], ["O", 0.5227, 0.7486, 0.244], ["O", 0.7944, 0.1673, 0.4524], ["O", 0.1781, 0.3808, 0.5513], ["O", 0.1289, 0.7933, 0.5506], ["O", 0.0938, 0.5604, 0.7206], ["O", 0.5166, 0.7805, 0.3444], ["O", 0.0768, 0.7984, 0.7288], ["O", 0.8475, 0.9636, 0.4928], ["Al", 0.1906, 0.9541, 0.696], ["O", 0.1157, 0.8383, 0.358], ["Al", 0.4995, 0.7513, 0.7466], ["Al", 0.234, 0.3793, 0.3253], ["O", 0.3562, 0.3346, 0.7337], ["O", 0.603, 0.0423, 0.3111], ["O", 0.481, 0.6493, 0.4313], ["Al", 0.2287, 0.5388, 0.7458], ["O", 0.1329, 0.9547, 0.6334], ["O", 0.9858, 0.5398, 0.2908], ["Al", 0.5295, 0.9569, 0.366], ["Al", 0.8206, 0.907, 0.7914], ["O", 0.3108, 0.2405, 0.5736], ["Si", 0.4947, 0.6699, 0.2968], ["O", 0.5252, 0.2642, 0.6326], ["Si", 0.1165, 0.6029, 0.4374], ["O", 0.8034, 0.5688, 0.3645], ["O", 0.8176, 0.7815, 0.7503], ["O", 0.2887, 0.37, 0.3839], ["O", 0.84, 0.2369, 0.2663], ["O", 0.2098, 0.2469, 0.2879], ["O", 0.0071, 0.3378, 0.6233], ["Al", 0.842, 0.9114, 0.5598], ["Si", 0.591, 0.1752, 0.6157], ["O", 0.6139, 0.5366, 0.7606], ["Al", 0.1878, 0.584, 0.2871], ["O", 0.6248, 0.0969, 0.8328], ["O", 0.3679, 0.6581, 0.5206], ["Al", 0.499, 0.0416, 0.7143], ["Al", 0.9664, 0.2341, 0.7523], ["Al", 0.4195, 0.1056, 0.4241], ["Si", 0.1538, 0.4386, 0.6023], ["O", 0.2048, 0.7296, 0.4769], ["O", 0.994, 0.0101, 0.402], ["O", 0.3176, 0.5494, 0.8963], ["O", 0.3703, 0.8647, 0.5648], ["Al", 0.4507, 0.4635, 0.7841], ["Al", 0.8739, 0.9343, 0.3538], ["Al", 0.1155, 0.9601, 0.3942], ["Si", 0.6905, 0.654, 0.721], ["Al", 0.3291, 0.1736, 0.7583], ["O", 0.273, 0.4551, 0.6459], ["O", 0.7311, 0.7807, 0.3871], ["O", 0.896, 0.3365, 0.7694], ["Al", 0.3353, 0.5516, 0.4665], ["O", 0.6601, 0.7495, 0.5519], ["Al", 0.0817, 0.0567, 0.7952], ["Al", 0.3904, 0.2515, 0.8539], ["O", 0.9204, 0.6009, 0.7975], ["O", 0.9684, 0.8917, 0.817], ["O", 0.5685, 0.4551, 0.5412], ["Al", 0.7941, 0.2856, 0.7029], ["Al", 0.5218, 0.7731, 0.5501], ["O", 0.866, 0.1731, 0.699], ["O", 0.0872, 0.912, 0.4603], ["Si", 0.5857, 0.7663, 0.3974], ["Al", 0.4811, 0.9992, 0.5255], ["O", 0.4745, 0.7566, 0.6167], ["O", 0.9636, 0.5782, 0.4412], ["O", 0.043, 0.0188, 0.55], ["Al", 0.0275, 0.8053, 0.596], ["O", 0.3578, 0.6559, 0.7039], ["O", 0.1612, 0.5548, 0.8073], ["O", 0.1779, 0.5907, 0.5946], ["O", 0.5894, 0.9323, 0.5148], ["O", 0.3581, 0.0609, 0.7202], ["Al", 0.7253, 0.0015, 0.4712], ["O", 0.5761, 0.1198, 0.4035], ["Al", 0.4445, 0.6126, 0.6529], ["O", 0.4612, 0.2753, 0.4457], ["Al", 0.0025, 0.5133, 0.7787], ["Si", 0.2292, 0.7973, 0.3523], ["O", 0.5959, 0.6159, 0.3096], ["O", 0.2612, 0.8307, 0.6679], ["Al", 0.2361, 0.6984, 0.5424], ["O", 0.2618, 0.7593, 0.2988], ["Al", 0.9541, 0.7583, 0.7757], ["O", 0.8137, 0.2565, 0.3561], ["O", 0.5008, 0.9104, 0.7473], ["Al", 0.4825, 0.3652, 0.5959], ["O", 0.6373, 0.1962, 0.7353], ["O", 0.7066, 0.5546, 0.4554], ["O", 0.3671, 0.0044, 0.4818], ["O", 0.4216, 0.1916, 0.9076], ["Si", 0.7627, 0.126, 0.3089], ["Al", 0.7554, 0.6773, 0.3371], ["O", 0.6216, 0.9181, 0.4166], ["O", 0.151, 0.06, 0.7365], ["Al", 0.934, 0.3725, 0.3069], ["O", 0.7429, 0.2256, 0.6362], ["Al", 0.6872, 0.6145, 0.5764], ["O", 0.8646, 0.772, 0.5816], ["O", 0.8864, 0.8243, 0.3137], ["O", 0.6507, 0.8556, 0.7968], ["O", 0.1916, 0.5733, 0.2221], ["O", 0.573, 0.1467, 0.5572], ["Si", 0.8301, 0.5482, 0.6496], ["Al", 0.1918, 0.8737, 0.4929], ["Al", 0.5485, 0.9321, 0.8153], ["Al", 0.1101, 0.6929, 0.6861], ["O", 0.7438, 0.3645, 0.4284], ["O", 0.3954, 0.5898, 0.7856], ["O", 0.8282, 0.0412, 0.3279], ["O", 0.0991, 0.4148, 0.3178], ["O", 0.3369, 0.5539, 0.3009], ["Si", 0.8075, 0.5261, 0.4218], ["Al", 0.3171, 0.6301, 0.8429], ["Al", 0.3934, 0.852, 0.6295], ["O", 0.1757, 0.6533, 0.3821], ["O", 0.4056, 0.8026, 0.8404], ["Al", 0.2983, 0.2595, 0.4235], ["O", 0.1391, 0.3531, 0.7388], ["O", 0.2349, 0.1566, 0.8218], ["O", 0.1637, 0.4983, 0.4543], ["O", 0.2773, 0.1031, 0.396], ["O", 0.8337, 0.4504, 0.691], ["Al", 0.5461, 0.4343, 0.4769], ["O", 0.4709, 0.2243, 0.8001], ["H", 0.9569, 0.5959, 0.3077], ["H", 0.1478, 0.2195, 0.2604], ["H", 0.1366, 0.6031, 0.2055], ["H", 0.4423, 0.7415, 0.229], ["H", 0.7432, 0.3851, 0.8688], ["H", 0.4225, 0.1082, 0.9059], ["H", 0.3529, 0.4891, 0.8902], ["H", 0.7981, 0.4827, 0.8189]]}, "structure_after_r2scan": {"lattice_angstrom": [[11.424, 0.0, 0.0], [-5.712, 9.894, 0.0], [0.0, 0.0, 26.67]], "sites_fractional": [["W", 0.1599, 0.5866, 0.059], ["Se", 0.8258, 0.2542, 0.9965], ["Se", 0.8261, 0.2539, 0.1221], ["W", 0.3255, 0.9201, 0.0591], ["Se", 0.9927, 0.5871, 0.9967], ["Se", 0.993, 0.5875, 0.1216], ["W", 0.1591, 0.0872, 0.0592], ["Se", 0.8259, 0.7537, 0.9965], ["Se", 0.8262, 0.7543, 0.1219], ["W", 0.3253, 0.4208, 0.059], ["Se", 0.9925, 0.0872, 0.9965], ["Se", 0.9923, 0.0871, 0.1218], ["W", 0.493, 0.7541, 0.0588], ["Se", 0.1582, 0.4195, 0.9964], ["Se", 0.1587, 0.4193, 0.1216], ["W", 0.4926, 0.2543, 0.0591], ["Se", 0.1595, 0.9209, 0.9964], ["Se", 0.1595, 0.9208, 0.1219], ["W", 0.6596, 0.5875, 0.0594], ["Se", 0.3252, 0.2542, 0.9968], ["Se", 0.3258, 0.2543, 0.1218], ["W", 0.8257, 0.9204, 0.0591], ["Se", 0.4934, 0.5871, 0.9965], ["Se", 0.4922, 0.5874, 0.1218], ["W", 0.66, 0.0873, 0.0593], ["Se", 0.3259, 0.7537, 0.9963], ["Se", 0.3269, 0.7545, 0.1213], ["W", 0.8257, 0.4203, 0.0594], ["Se", 0.4927, 0.0865, 0.9973], ["Se", 0.4927, 0.0873, 0.1218], ["W", 0.9929, 0.7546, 0.0591], ["Se", 0.6597, 0.4212, 0.9968], ["Se", 0.659, 0.4204, 0.122], ["W", 0.9922, 0.2538, 0.0591], ["Se", 0.6596, 0.9209, 0.9963], ["Se", 0.6593, 0.9204, 0.1218], ["O", 0.378, 0.4374, 0.484], ["O", 0.7585, 0.5229, 0.5991], ["O", 0.1281, 0.1962, 0.653], ["O", 0.7719, 0.649, 0.6786], ["O", 0.1723, 0.2009, 0.4746], ["Al", 0.1518, 0.1166, 0.6029], ["O", 0.9936, 0.6804, 0.6412], ["Al", 0.6297, 0.2391, 0.8022], ["O", 0.5281, 0.5436, 0.6248], ["O", 0.7304, 0.3874, 0.8425], ["Si", 0.7387, 0.2437, 0.4119], ["Al", 0.223, 0.3282, 0.6914], ["Al", 0.877, 0.1856, 0.6332], ["O", 0.4295, 0.4257, 0.8463], ["O", 0.3643, 0.926, 0.3817], ["O", 0.5929, 0.7233, 0.703], ["Al", 0.0239, 0.0374, 0.478], ["O", 0.8308, 0.0404, 0.6005], ["Al", 0.2525, 0.3139, 0.5245], ["O", 0.5115, 0.0365, 0.6489], ["O", 0.9473, 0.104, 0.7891], ["O", 0.5181, 0.7521, 0.2438], ["O", 0.7947, 0.1793, 0.4517], ["O", 0.1751, 0.3893, 0.553], ["O", 0.1306, 0.8075, 0.5522], ["O", 0.0949, 0.5773, 0.724], ["O", 0.5202, 0.7955, 0.344], ["O", 0.0782, 0.8162, 0.7302], ["O", 0.8491, 0.9777, 0.4937], ["Al", 0.1907, 0.9708, 0.6977], ["O", 0.1168, 0.852, 0.3586], ["Al", 0.4992, 0.7626, 0.7485], ["Al", 0.2347, 0.3951, 0.3297], ["O", 0.3565, 0.3483, 0.7347], ["O", 0.6022, 0.0562, 0.3115], ["O", 0.481, 0.6607, 0.4306], ["Al", 0.2283, 0.5516, 0.7478], ["O", 0.1342, 0.9693, 0.6347], ["O", 0.9947, 0.551, 0.2859], ["Al", 0.5288, 0.9694, 0.366], ["Al", 0.8246, 0.9224, 0.7937], ["O", 0.312, 0.2534, 0.5752], ["Si", 0.4949, 0.6803, 0.2976], ["O", 0.5265, 0.2766, 0.634], ["Si", 0.116, 0.6168, 0.4393], ["O", 0.803, 0.5829, 0.3669], ["O", 0.8197, 0.7961, 0.7526], ["O", 0.2866, 0.3898, 0.3897], ["O", 0.8415, 0.2477, 0.2665], ["O", 0.2166, 0.2566, 0.2979], ["O", 0.0073, 0.352, 0.6255], ["Al", 0.844, 0.9254, 0.5609], ["Si", 0.5923, 0.1874, 0.617], ["O", 0.6151, 0.5514, 0.7621], ["Al", 0.1899, 0.594, 0.2854], ["O", 0.6196, 0.1055, 0.8339], ["O", 0.3701, 0.6709, 0.5204], ["Al", 0.4994, 0.0534, 0.7156], ["Al", 0.9671, 0.2483, 0.7547], ["Al", 0.4208, 0.1206, 0.4253], ["Si", 0.1537, 0.4508, 0.6037], ["O", 0.2061, 0.7447, 0.4781], ["O", 0.9961, 0.0241, 0.4028], ["O", 0.3165, 0.5561, 0.8977], ["O", 0.3727, 0.8777, 0.5654], ["Al", 0.4515, 0.4757, 0.7852], ["Al", 0.8752, 0.9491, 0.3547], ["Al", 0.1175, 0.974, 0.3948], ["Si", 0.6929, 0.6697, 0.7229], ["Al", 0.3334, 0.1884, 0.7593], ["O", 0.2736, 0.4676, 0.6467], ["O", 0.733, 0.7964, 0.3887], ["O", 0.8954, 0.3506, 0.7713], ["Al", 0.335, 0.5622, 0.4657], ["O", 0.6621, 0.7629, 0.5528], ["Al", 0.0875, 0.0732, 0.799], ["Al", 0.4029, 0.2663, 0.8547], ["O", 0.9289, 0.6211, 0.8007], ["O", 0.9709, 0.9081, 0.8193], ["O", 0.5697, 0.4676, 0.5434], ["Al", 0.7955, 0.2991, 0.7045], ["Al", 0.523, 0.7854, 0.5506], ["O", 0.8685, 0.1877, 0.7009], ["O", 0.0894, 0.9263, 0.4612], ["Si", 0.5861, 0.7798, 0.3974], ["Al", 0.4833, 0.0126, 0.5262], ["O", 0.4746, 0.7686, 0.6172], ["O", 0.9639, 0.5937, 0.4439], ["O", 0.0445, 0.0335, 0.5508], ["Al", 0.0295, 0.8184, 0.5979], ["O", 0.3574, 0.6663, 0.7053], ["O", 0.1608, 0.5618, 0.8097], ["O", 0.1792, 0.6029, 0.5947], ["O", 0.592, 0.9459, 0.5159], ["O", 0.3592, 0.0747, 0.7207], ["Al", 0.7262, 0.0141, 0.4713], ["O", 0.5759, 0.1338, 0.404], ["Al", 0.4455, 0.626, 0.6545], ["O", 0.4624, 0.29, 0.4472], ["Al", 0.0029, 0.5276, 0.7827], ["Si", 0.2279, 0.8074, 0.353], ["O", 0.5968, 0.6281, 0.3121], ["O", 0.2626, 0.8438, 0.6689], ["Al", 0.2388, 0.711, 0.5429], ["O", 0.2594, 0.7671, 0.2998], ["Al", 0.9577, 0.7746, 0.7786], ["O", 0.8128, 0.2722, 0.3559], ["O", 0.4999, 0.9212, 0.7481], ["Al", 0.4838, 0.3786, 0.598], ["O", 0.6392, 0.2066, 0.7365], ["O", 0.7077, 0.5679, 0.4581], ["O", 0.3686, 0.019, 0.4829], ["O", 0.4969, 0.2451, 0.8997], ["Si", 0.7619, 0.1392, 0.3095], ["Al", 0.7568, 0.6916, 0.339], ["O", 0.619, 0.9302, 0.4174], ["O", 0.1542, 0.0782, 0.7391], ["Al", 0.9359, 0.3851, 0.3058], ["O", 0.744, 0.2378, 0.6375], ["Al", 0.6893, 0.6285, 0.5781], ["O", 0.8673, 0.787, 0.5831], ["O", 0.8871, 0.8384, 0.315], ["O", 0.6535, 0.8694, 0.7977], ["O", 0.2119, 0.5771, 0.2221], ["O", 0.5744, 0.1595, 0.5583], ["Si", 0.832, 0.563, 0.6514], ["Al", 0.1932, 0.8885, 0.4947], ["Al", 0.5485, 0.9422, 0.8165], ["Al", 0.1117, 0.7089, 0.689], ["O", 0.7456, 0.378, 0.43], ["O", 0.3957, 0.6005, 0.7866], ["O", 0.8256, 0.0548, 0.3309], ["O", 0.0993, 0.4272, 0.3193], ["O", 0.3381, 0.5655, 0.3046], ["Si", 0.808, 0.5399, 0.424], ["Al", 0.3163, 0.6378, 0.8448], ["Al", 0.3939, 0.8645, 0.6304], ["O", 0.1736, 0.6654, 0.384], ["O", 0.4051, 0.8094, 0.8395], ["Al", 0.2994, 0.2735, 0.425], ["O", 0.1388, 0.3667, 0.7396], ["O", 0.2439, 0.162, 0.8254], ["O", 0.1623, 0.5119, 0.4568], ["O", 0.2789, 0.1182, 0.3971], ["O", 0.8334, 0.4628, 0.6923], ["Al", 0.5467, 0.448, 0.4791], ["O", 0.4798, 0.2464, 0.7976], ["H", 0.9672, 0.6165, 0.292], ["H", 0.1853, 0.2361, 0.2641], ["H", 0.1545, 0.5913, 0.1996], ["H", 0.4352, 0.7232, 0.225], ["H", 0.682, 0.3751, 0.8742], ["H", 0.4989, 0.1629, 0.9053], ["H", 0.3575, 0.5006, 0.8922], ["H", 0.7872, 0.4832, 0.8321]]}, "definitions": "The barrier for holes is the channel's valence edge less the insulator's, and that for electrons is the insulator's conduction edge less the channel's. By our own rule, the glass's valence edge passes over one filled level for every 20 anions, which in oxides usually puts it 0.2 to 0.7 eV under the highest, and with nitrogen can put it further. Its conduction edge passes over up to as many empty levels that are spread over fewer than ten atoms.", "run_times": ["r²SCAN and HSE06 on the channel in our DFT code, 2 runs (3 to 12 atoms): 24 to 45 s each on 16 vCPUs (AMD EPYC, Intel Xeon).", "melt, quench and vibrations of the glass with PET-MAD, 6 runs (117 atoms): 1,820 to 1,961 s each on 4 vCPUs (AMD EPYC).", "r²SCAN relaxation of the glass in our DFT code, 6 runs (117 atoms): 81 to 266 s each on 16 vCPUs (AMD EPYC).", "levels of the glass in our DFT code, once with HSE06 and twice with dielectric-dependent PBE0, 6 runs (117 atoms): 115 to 319 s each on 16 vCPUs (AMD EPYC).", "melt and quench of the film with PET-MAD, 16 runs (155 atoms): 1,679 to 3,395 s each on 4 vCPUs (AMD EPYC, Intel Xeon).", "relaxation of the sheet on the film with PET-MAD and D3, 16 runs (191 atoms): 512 to 1,064 s each on 4 vCPUs (AMD EPYC).", "r²SCAN+rVV10 relaxation of the stack in our DFT code, 16 runs (191 atoms): 76 to 175 s each on 16 vCPUs (AMD EPYC, Intel Xeon)."]}